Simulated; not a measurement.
{"formula": "PtF4", "space_group": "Fdd2", "property": "Bader charges", "method": {"name": "r²SCAN, with Bader's analysis of the density", "program": "our DFT code", "known_error": "In our tests on over 100 crystals, our DFT code's and VASP's mean charges of an element differed by 0.01 e in the median, and by about 0.3 e at most, in perchlorates, where our DFT code's match a calculation with all the electrons."}, "notes": ["A Bader charge is not an oxidation state: in a salt it's usually smaller, and in an alloy it also counts how the atoms share the space.", "Our own script averages the atoms' charges, and gives any maximum of the density on a bond between two like atoms of a non-metal or metalloid to those atoms.", "The values leave out spin–orbit coupling.", "The remaining notes are on the crystal's structure and ground state.", "In our tests on compounds of Rh, Ir, Pd, Pt or Au with oxygen or a halogen, the gap in r²SCAN was typically 30 to 50% narrower than HSE06's, which may itself be too wide.", "With spin–orbit coupling a gap in r²SCAN is usually too narrow, so it needn't be nearer the real one than the gap without."], "structure": {"cell": {"a": 9.288, "b": 9.568, "c": 5.732}, "sites": [["Pt", "8a", 0, 0, 0], ["F", "16b", 0.1181, 0.0857, 0.7766], ["F", "16b", 0.12, 0.0878, 0.2602]], "relaxed_in": "r²SCAN", "starting_structure": "a measured one from the Crystallography Open Database"}, "values": {"mean_charges_e": {"Pt": 2.04, "F": -0.51}, "mean_basin_volumes_Å3": {"Pt": 12.3, "F": 12.8}}, "ground_state": {"method": "r²SCAN", "program": "our DFT code", "energy_above_hull_meV_per_atom": 0, "magnetic_order": "none"}, "run_times": {"this_property": ["Our DFT code, r²SCAN single point with Bader charges (10 atoms, 288 k-points): 10 s on 4 vCPUs (AMD EPYC)."]}}